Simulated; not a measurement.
{"compound": "Os(C17H29)(CO)2H", "formula": "C19H30O2Os", "g_per_mol": 480.7, "ligands_with_charges_guessed_from_their_bond_lengths": {"C17H29": "CC(C)c1c[c-](C(C)C)c(C(C)C)c1C(C)C, bound by 5 C in the start", "CO": "[C-]#[O+], bound by 1 C in the start", "H": "[H-], bound by 1 H in the start"}, "crystal": "This packing is hypothetical. The start is the measured structure of Ru(C17H29)(CO)2H (at 293 K, Prasenjit Ghosh et al., 2009, doi:10.1021/ic900413y; COD 4302623), with its Ru replaced by Os. A real crystal of the compound, if there is one, may pack or join in another way, which would probably make it less volatile. Some of its sites were disordered, and only one of each was kept. As it's used here, it's in C2/c and is made of molecules, with 4 C19H30O2Os in a primitive cell.", "method": "Plane-wave PAW DFT in VASP 6.6.1, at 520 eV, without spin–orbit coupling. rev-vdW-DF2 relaxed the crystal, with its cell and in its starting symmetry unless a mode at Γ proved clearly unstable, and the free molecule. r²SCAN-D4, r²SCAN+rVV10 and, in all but the dearest crystals, PBE0-D4 are single points on those structures. The compound is taken to stay this crystal and to evaporate whole: melting, other crystal forms, the loss of a ligand and decomposition weren't calculated, so a value doesn't show that it can be sublimed. Each molecule is in a cube that keeps it over 9 Å from its images, with a dipole correction. The crystal's k-mesh is 2×2×2 for its energies, in a primitive cell of 12.9×12.9×14.1 Å, and repeats over at least 10.5 Å for its relaxation. PBE0's exact exchange is cut off at 7 Å in both phases. No larger or smaller molecule was tried in the vapour. Every method shares rev-vdW-DF2's harmonic vibrations. The crystal has no thermal expansion or disorder, which overstates the entropy of sublimation and the pressure. The gas is ideal, with one conformer and any mirror image. Above its melting point the real pressure is the liquid's, which is lower. The vibrations come from finite differences, of 0.007 Å in the gas and 0.007 Å in the crystal, in a cell of 208 atoms at one k-point, with Phonopy and no dipole–dipole correction. Imaginary modes count as real, and none as under 8 cm⁻¹. By our own approximation, each group that can turn has a weak further spring, so that its entropy tends to a free rotor's and doesn't grow without limit.", "known_errors": ["In a check against measurements, rev-vdW-DF2 met our marks for enthalpies and temperatures, but missed our mark for changes between like compounds. They're mostly halides, carbonyls, cyclopentadienyls and β-diketonates, with no amide or alkoxide. Some vibrations, single points and gases' shapes were redone after its first scores.", "On 69 measured crystals the enthalpy's mean error was 13% in rev-vdW-DF2, 13% in r²SCAN-D4, 19% in r²SCAN+rVV10 and 11% in PBE0-D4, with biases of +8%, +3%, +17% and +3%. Part of that is the measurements', as two of one compound differ by 13% on average, in the 39 that have several. In rev-vdW-DF2 the change between 92 like pairs was off by 14 kJ/mol (81% of its mean size), with the right sign in 40 of the 53 changes of 10 kJ/mol or more.", "On 29, the kelvins at which a measured pressure is reached were off by 8%, 12%, 8% and 12%, in that order of methods, and the pressures by a mean 1.0, 1.6, 1.0 and 1.7 powers of ten. For the 16 metal-organics, hypothetical packings included, log10 of the calculated pressure over the measured one averaged +1.2, +1.9, +0.1 and +2.4, and 9 M(acac)3's entropies of sublimation were 12 to 20% too high, which r²SCAN+rVV10's high enthalpies offset.", "Hypothetical packings were off by 24% in 25 enthalpies and 15% in 6 temperatures, in rev-vdW-DF2. The worst temperature, ZrBr4's, was off by -44%.", "A second DFT program, our DFT code, repeated 44 early crystals' static energies on the same structures. It differed by a mean 1.5% in r²SCAN+rVV10, but was always lower in rev-vdW-DF2: by 4 to 7% for compounds with carbon, and by up to 18% for halides.", "In small crystals, 680 eV (six tested) or finer grids (five) moved the static energies by 0.6% at most. Another 3 Å on the least vacuum and the mesh's least repeat (eleven) moved them by up to 0.3%, or 2% in SbI3. A larger cell for the vibrations moved six crystals' entropies by up to 1.6%, and their lowest optical modes by up to 7%, but in 39 whose first cell had forces of over 0.04 eV/Å it moved the entropy by up to 6%, and in 17 of those a low mode by 10 to 58%. ", "For a random 30 early molecules of over 35 atoms, a longer search of the gas's shapes, from another seed, gained at most 0.6 kJ/mol (0.3% of the static energy). "], "spin": {"net_unpaired_electrons": "0", "about": "No other spin of the crystal's own molecule was calculated."}, "sublimation": [{"change": "Os(C17H29)(CO)2H, crystal → Os(C17H29)(CO)2H, gas", "static_energy_kJ_per_mol": {"rev-vdW-DF2": 123.5, "r²SCAN-D4": 108.4, "r²SCAN+rVV10": 127.6, "PBE0-D4": 103.3, "range": "24.3 kJ/mol, 21% of their mean size"}, "enthalpy_at_298_K_kJ_per_mol": {"rev-vdW-DF2": 118.8, "r²SCAN-D4": 103.7, "r²SCAN+rVV10": 123.0, "PBE0-D4": 98.7, "range": "24.3 kJ/mol, 22% of their mean size"}, "entropy_at_298_K_and_1_bar_J_per_mol_K": 239, "zero_point_change_kJ_per_mol": -3.4}], "vapour_pressure_over_the_crystal": {"°C": [25, 75, 125, 175], "log10_Pa": {"r²SCAN-D4": [-0.7, 3.8, 5.3], "r²SCAN+rVV10": [-4.1, -1.0, 1.3, 3.1], "PBE0-D4": [0.2, 2.7, 4.5, 5.9]}, "K_at_which_it_is_133_Pa_(1_Torr)": {"rev-vdW-DF2": 405, "r²SCAN-D4": 353, "r²SCAN+rVV10": 419, "PBE0-D4": 336, "range": "83 K, 22% of their mean size"}}, "parts_of_the_first_static_energy_kJ_per_mol": {"parting_the_rigid_molecules_in_rev-vdW-DF2": 132.2, "their_relaxing_in_the_gas_in_rev-vdW-DF2": -8.7, "the_D4_term_of_r²SCAN-D4": 72.5, "the_D4_term_of_PBE0-D4": 114.9}, "in_rev-vdW-DF2": {"mean_bonds_Å": {"relaxed_crystal": {"Os–C": 2.176}, "gas": {"Os–C": 2.175}}, "crystal": {"density_g_per_cm3": 1.725, "short_contacts_between_molecules_Å": {"O···H": 2.47, "H···H": 2.24, "C···H": 2.9}, "lowest_optical_modes_at_Γ_cm-1": "28 30 35 35 37 39 42 43 45 46 50 51", "space_group": "C2/c", "hall_symbol": "-C 2yc", "cell_Å_and_degrees": [20.266, 15.879, 14.082, 90.0, 125.248, 90.0], "fractional_sites": "Os 0.2613 0.4947 0.2392; O 0.1643 0.5947 0.0134; O 0.9161 0.0941 0.3325; C 0.2031 0.5569 0.1014; C 0.3559 0.5563 0.2946; C 0.0504 0.4774 0.1514; C 0.0517 0.3205 0.1744; C 0.3846 0.4727 0.5599; C 0.8593 0.8175 0.5623; C 0.1518 0.2364 0.0401; C 0.1482 0.3767 0.9501; C 0.9514 0.8761 0.3330; C 0.9002 0.7334 0.3459; C 0.0814 0.3937 0.1365; C 0.3741 0.3877 0.5012; C 0.1968 0.3193 0.0570; C 0.8775 0.8187 0.2822; C 0.2242 0.4070 0.3280; C 0.1726 0.3899 0.2059; C 0.3062 0.3873 0.3730; C 0.2239 0.3581 0.1725; C 0.3065 0.3568 0.2757; H 0.0682 0.5311 0.1213; H 0.0746 0.4884 0.2434; H 0.9840 0.4755 0.1018; H 0.0723 0.2588 0.1651; H 0.9853 0.3202 0.1226; H 0.0748 0.3282 0.2665; H 0.3985 0.5232 0.5204; H 0.4343 0.4685 0.6529; H 0.3294 0.4908 0.5532; H 0.8512 0.7557 0.5216; H 0.3045 0.3308 0.5590; H 0.9107 0.8137 0.6544; H 0.0927 0.2480 0.0245; H 0.1870 0.1951 0.1166; H 0.1408 0.2015 0.9645; H 0.1845 0.4313 0.9580; H 0.0923 0.4001 0.9366; H 0.1311 0.3416 0.8713; H 0.9362 0.9326 0.2792; H 0.9997 0.8422 0.3353; H 0.9762 0.8964 0.4225; H 0.9462 0.7015 0.3401; H 0.8475 0.6913 0.3077; H 0.9256 0.7417 0.4386; H 0.0559 0.3859 0.0436; H 0.9311 0.8734 0.5116; H 0.2522 0.3025 0.0637; H 0.8565 0.8054 0.1919; H 0.2038 0.4305 0.3796; H 0.2382 0.5686 0.2960"}, "gas": {"Os(C17H29)(CO)2H": {"search": "The learned potential OrbMol-v2 relaxed 64 shaken starts, with any groups turned, and no other isomer tried. DFT relaxed the shape that it has in the crystal's start, and the potential's lowest. The second ended lower, by 6.7 kJ/mol. One ring was then turned halfway to its next atom and it was relaxed again, which gained under 0.3 kJ/mol, if anything.", "ligand_atoms_at_bonding_distance": "Os has 7 C and 1 H", "dipole_D": 5.65, "symmetry_within_0.3_Å": {"symmetry_number": 1, "is_chiral": true}, "lowest_modes_cm-1": "29 54 63 66 81 86 88 95 98 105 116 125", "structure_Å": "Os 0.299 -0.590 0.614; O -1.653 -1.350 2.825; O 2.665 -0.760 2.528; C -0.889 -1.065 1.982; C 1.742 -0.704 1.809; C 2.218 -2.041 -2.391; C 0.599 -1.058 -4.061; C 2.287 2.598 1.087; C 1.484 3.677 -1.052; C -3.102 -1.431 -0.658; C -2.994 0.061 -2.713; C -2.083 2.192 1.576; C -2.245 3.174 -0.758; C 0.786 -1.548 -2.614; C 1.089 2.799 0.151; C -2.195 -0.832 -1.743; C -2.074 1.886 0.071; C 1.268 0.533 -1.115; C 0.387 -0.445 -1.665; C 0.504 1.504 -0.364; C -0.957 -0.117 -1.236; C -0.876 1.100 -0.430; H 2.365 -2.381 -1.355; H 2.953 -1.246 -2.602; H 2.439 -2.878 -3.070; H -0.438 -0.747 -4.256; H 0.858 -1.855 -4.775; H 1.254 -0.194 -4.262; H 1.992 2.059 1.997; H 2.710 3.572 1.378; H 3.087 2.021 0.596; H 0.641 3.821 -1.744; H 2.307 3.211 -1.617; H 1.826 4.667 -0.711; H -3.509 -0.665 0.020; H -2.548 -2.157 -0.047; H -3.956 -1.947 -1.126; H -3.766 -0.532 -3.227; H -2.341 0.509 -3.478; H -3.503 0.881 -2.184; H -2.089 1.269 2.170; H -2.986 2.770 1.830; H -1.211 2.784 1.888; H -1.456 3.906 -0.530; H -3.213 3.646 -0.528; H -2.212 2.967 -1.838; H 0.107 -2.402 -2.447; H 0.309 3.331 0.716; H -1.824 -1.686 -2.336; H -2.960 1.263 -0.124; H 2.346 0.559 -1.255; H 0.501 -2.199 0.406"}}}, "run_times": ["r²SCAN single point on a molecule, to choose its spin, in VASP (52 atoms): 153 s on 16 vCPUs (AMD EPYC).", "rev-vdW-DF2 relaxation of a crystal and its cell in VASP (208 atoms): 1,760 s on 32 vCPUs (AMD EPYC).", "rev-vdW-DF2 force constants of a crystal by finite differences in VASP, 6 runs (208 atoms): 1,761 to 3,387 s each on 32 vCPUs (AMD EPYC).", "phonons and free energies from the force constants, in Phonopy (208 atoms): 11 s on 4 vCPUs (AMD EPYC).", "single points on a crystal, up to r²SCAN+rVV10, in VASP (208 atoms): 1,644 s on 32 vCPUs (AMD EPYC).", "single points on a crystal, up to PBE0, in VASP (208 atoms): 18,655 s on 32 vCPUs (Intel Xeon).", "rev-vdW-DF2 single point on a molecule in its crystal's shape, in VASP (52 atoms): 158 s on 16 vCPUs (AMD EPYC).", "a search of a molecule's shapes, with the learned potential OrbMol-v2 (52 atoms): 744 s on 8 vCPUs (AMD EPYC).", "rev-vdW-DF2 relaxation of a molecule in VASP, 3 runs (52 atoms): 1,489 to 2,474 s each on 16 vCPUs (AMD EPYC).", "rev-vdW-DF2 force constants of a molecule by finite differences in VASP, 9 runs (52 atoms): 1,692 to 2,515 s each on 16 vCPUs (AMD EPYC).", "single points on a molecule, up to r²SCAN+rVV10, in VASP (52 atoms): 474 s on 16 vCPUs (AMD EPYC).", "single points on a molecule, up to PBE0, in VASP (52 atoms): 569 s on 16 vCPUs (AMD EPYC)."]}